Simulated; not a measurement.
{"formula": "BiInO4", "space_group": "P2/c", "property": "Seebeck coefficient against doping and temperature", "of": {"carriers": "holes"}, "method": {"name": "Boltzmann equation at a constant relaxation time, on r²SCAN's bands with spin–orbit coupling", "program": "The DFT code and BoltzTraP2 26.3.1", "known_error": "In our tests on 18 doped crystals with gaps under 1 eV in r²SCAN, it missed 76 measured coefficients by 24 μV/K in the median, and nine in ten by under 100."}, "notes": ["BoltzTraP2 interpolated the bands from 413 k-points that symmetry leaves distinct, and misses further points near the edges by about 2 meV.", "The undoped values hang on the gap, and the coefficient above all on the assumption that electrons and holes have the same relaxation time.", "Each mass is that of one parabolic band with as many holes and the same conductivity or Seebeck coefficient. Those are of the holes alone, and count the undoped crystal's own among them.", "The values without an axis are for grains of all orientations side by side. In so low a symmetry the axes are the conductivity's principal ones, which are found anew at each doping and temperature.", "While one sign of carrier conducts, the coefficient depends on how the relaxation time changes with energy, and not on its length. The second set of values has scattering in proportion to the density of states, which in doped crystals missed measurements by more, nearly always falling short, and sometimes had the wrong sign.", "Doping only moves the Fermi level in the static crystal's bands, which is crude at 10²¹ per cm³. Phonon drag and polarons are left out, and whether the crystal can be so doped or so heated isn't calculated.", "The remaining notes are on the crystal's structure and ground state.", "The gap of an oxide of Zn, Cd, In or tetravalent Sn in r²SCAN is often half the real one."], "caution": "Some of these results are doubtful; see the notes after them.", "values": {"net_doping_per_cm3": [1e+18, 1e+19, 1e+20, 1e+21], "seebeck_coefficient_microvolt_per_K": {"300 K": [105, 574, 393, 203], "600 K": [-168, -152, 308, 259], "900 K": [-130, -131, -49, 266]}, "seebeck_coefficient_with_scattering_by_density_of_states_microvolt_per_K": {"300 K": [-464, -514, 238, 151], "600 K": [-139, -176, -315, -198], "900 K": [-91, -99, -158, -297]}, "seebeck_coefficient_by_axis_microvolt_per_K": {"best conducting": {"300 K": [338, 586, 396, 205], "600 K": [-163, -84, 371, 249], "900 K": [-138, -139, 53, 263]}, "second": {"300 K": [-88, 559, 390, 204], "600 K": [-181, -196, 247, 284], "900 K": [-138, -142, -96, 277]}, "third": {"300 K": [-204, 530, 376, 191], "600 K": [-159, -185, 138, 274], "900 K": [-111, -110, -139, 262]}}, "conductivity_over_relaxation_time_1e18_per_ohm_m_s": {"300 K": [0.013, 0.061, 0.59, 5.6], "600 K": [0.98, 0.64, 0.55, 4.4], "900 K": [3.3, 3.0, 1.6, 3.8]}, "conductivity_over_relaxation_time_by_axis_1e18_per_ohm_m_s": {"best conducting": {"300 K": [0.02, 0.13, 1.3, 12], "600 K": [1.0, 0.7, 1.0, 9.0], "900 K": [3.5, 3.1, 2.0, 7.1]}, "second": {"300 K": [0.0097, 0.032, 0.31, 2.9], "600 K": [0.95, 0.61, 0.36, 2.5], "900 K": [3.3, 2.9, 1.5, 2.5]}, "third": {"300 K": [0.009, 0.022, 0.21, 1.8], "600 K": [0.95, 0.6, 0.26, 1.5], "900 K": [3.1, 2.8, 1.4, 1.6]}}, "undoped_seebeck_coefficient_microvolt_per_K": {"300 K": -338, "600 K": -167, "900 K": -130}, "undoped_seebeck_coefficient_with_scattering_by_density_of_states_microvolt_per_K": {"300 K": -323, "600 K": -134, "900 K": -90}, "undoped_seebeck_coefficient_by_axis_microvolt_per_K": {"best conducting": {"300 K": -305, "600 K": -166, "900 K": -138}, "second": {"300 K": -356, "600 K": -178, "900 K": -138}, "third": {"300 K": -359, "600 K": -156, "900 K": -111}}, "undoped_conductivity_over_relaxation_time_1e18_per_ohm_m_s": {"300 K": 0.037, "600 K": 1.0, "900 K": 3.4}, "undoped_conductivity_over_relaxation_time_by_axis_1e18_per_ohm_m_s": {"best conducting": {"300 K": 0.04, "600 K": 1.1, "900 K": 3.6}, "second": {"300 K": 0.036, "600 K": 1.0, "900 K": 3.4}, "third": {"300 K": 0.035, "600 K": 1.0, "900 K": 3.2}}, "undoped_carriers_of_each_sign_per_cm3": {"300 K": 1.9e+17, "600 K": 6.1e+18, "900 K": 2.3e+19}, "fermi_level_below_the_valence_band_top_eV": {"300 K": [-0.17, -0.11, -0.05, 0.02], "600 K": [-0.31, -0.27, -0.16, -0.04], "900 K": [-0.41, -0.39, -0.29, -0.11]}, "conductivity_mass_in_electron_masses": {"300 K": [4.7, 4.7, 4.7, 5.1], "600 K": [6.2, 6.2, 6.2, 6.5], "900 K": [7.6, 7.7, 7.7, 7.9]}, "seebeck_mass_in_electron_masses": {"300 K": [9.8, 9.8, 9.8, 9.9], "600 K": [8.2, 8.2, 8.2, 8.0], "900 K": [7.3, 7.3, 7.3, 7.2]}, "highest_power_factor_over_relaxation_time_1e10_W_per_m_K2_s": {"300 K": 23, "600 K": 29, "900 K": 27}, "doping_at_that_power_factor_per_cm3": {"300 K": 1e+21, "600 K": 1e+21, "900 K": 1e+21}, "seebeck_coefficient_at_that_power_factor_microvolt_per_K": {"300 K": 203, "600 K": 259, "900 K": 266}, "gap_of_these_bands_eV": 0.26}, "structure": {"cell": {"a": 4.947, "b": 5.876, "c": 5.395, "beta": 91.66}, "sites": [["Bi", "2e", 0, 0.1746, 0.25], ["In", "2f", 0.5, 0.6725, 0.25], ["O", "4g", 0.2277, 0.0991, 0.9301], ["O", "4g", 0.2663, 0.3965, 0.4183]], "relaxed_in": "r²SCAN", "starting_structure": "a calculated one from the Open Quantum Materials Database"}, "ground_state": {"method": "r²SCAN", "program": "dft", "energy_above_hull_meV_per_atom": 28, "magnetic_order": "none"}, "notes_on_the_results": {"notes": ["The undoped crystal's own electrons and holes change the coefficient by 10 μV/K or more up to 10¹⁹ per cm³ at 300 K, up to 10²⁰ at 600 K and up to 10²¹ at 900 K, and the second set's often at heavier doping and lower temperature too. Those values, of which some even have their sign reversed, hang on the gap, and on giving electrons and holes the same relaxation time. r²SCAN usually makes a gap too narrow. HSE06 gives these bands a gap of 1.16 eV.", "The bands have a gap of 0.26 eV, against a gap of 0.23 eV without spin–orbit coupling.", "Within 0.3 eV of their top, the valence bands have maxima at a point near k = (0.08, 0.5, 0.22) (2 valleys), at Γ (one valley, 0.01 eV lower), at a point near k = (0.28, 0, −0.06) (2 valleys, 0.11 eV lower), at a point near k = (0.04, 0, 0.36) (2 valleys, 0.18 eV lower) and further off at other points. Here k is in the reciprocal axes of the conventional cell. Valleys with a barrier of under 15 meV between them count as one.", "The highest power factor is sought among the dopings of 10¹⁷ to 10²¹ per cm³ that give the coefficient the carriers' own sign, and leave the Fermi level within 0.5 eV of the gap. At 300, 600 and 900 K it is still rising at one of those limits."]}, "run_times": {"this_property": ["r²SCAN+SOC single point with band energies, 4 runs (12 atoms, 120 k-points): from 13 s (bands at 40 k-points) to 49 s (bands at 297 k-points) on 16 vCPUs (AMD EPYC), summing to 1.7 min.", "BoltzTraP2, band interpolation and Boltzmann transport (12 atoms, 12 bands, 413 irreducible k-points): 30 s on 4 vCPUs (AMD EPYC).", "BoltzTraP2, band interpolation and search for valleys (12 atoms, 12 bands, 413 irreducible k-points): 22 s on 4 vCPUs (AMD EPYC).", "Together these used 30 vCPU-minutes."]}}